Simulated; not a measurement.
{"series": "Wet etching of B(OH)₂–OPO(OH)₂, with 3 further water molecules", "what_changes": "the etchant", "about": "These values are gathered from the members' own records, and the series may have further members that aren't given here. A pair of members is compared in the methods that have both. The methods disagree on it if two put it in opposite orders, each by more than any stated margin, and it's otherwise too close to tell if one is within that margin. Signs are counted likewise. A percentage is null where the mean size is within the margin. Agreement between methods doesn't show that they're right.", "quantities": [{"quantity": "the free-energy barrier at 25 °C, in kJ/mol, as the largest rise from the separate reactants, their complex or an intermediate", "methods_and_checks": ["Each cluster is a free molecule, whose name gives the bond that breaks after a dash, or as atoms 1 and 2 of its SMILES, and one step's rate isn't a film's etch rate. The functionals' values are def2-TZVPD single points by PySCF 2.15.1, in SMD water unless another continuum is named, on B3LYP-D4's structures, which a learned potential proposed, and with B3LYP-D4's vibrations. Any CCSD(T) is Psi4 1.11's DLPNO, with MP2's correction to the basis limit and ωB97M-V's solvation. The separate reactants are the cluster alone, and the etchant with its waters, each at 1 mol/L but for water, which is pure. Every method's barrier is along the path whose top is the lowest found by ωB97M-V, though it may start from a minimum beside that path, and every method's highest free energy is on that same path, which needn't be the lowest by the other methods. These calculations missed their check against measurements. ωB97M-V's barriers are 13 kJ/mol (17%) off on average for molecules in water, and order 49 of 53 clearly different pairs rightly, but its differences are about as far off as the measured ones are large. Against films' etch rates it's 27 kJ/mol (30%) off for Si, Ge and their compounds, and 44 (54%) too low for metals' oxides. It orders only 24 of 35 clear pairs of films rightly, and wrongly makes nitride faster than silica in dilute HF, and Ge slower than Si in H₂O₂.", {"for": ["OH⁻", "H₃O⁺ (hydrolysis)", "water, helped by H₃PO₄"], "about": "Water's own path also runs in such a bath, so a barrier above water's doesn't mean that this etchant slows the step."}, {"for": ["H₃O⁺ (hydrolysis)"], "about": "H₃O⁺ has to stay beside the bond, and one of its own few waters attacks, so its barrier is probably higher than in a bath. "}, {"for": ["HF with H₃O⁺"], "about": "The etchant's parts start together, and the cost of bringing them together from a dilute bath is left out."}], "members": [{"member": "water", "note": "Associative.", "ωB97M-V": 20.7, "PBE0-D3(BJ)": 30.1, "r²SCAN-D4": 27.9, "LC-ωPBE-D3(BJ)": 25.8, "CCSD(T)": 22.6, "ωB97M-V in C-PCM": 26.6}, {"member": "OH⁻", "note": "Associative.", "ωB97M-V": 23.8, "PBE0-D3(BJ)": 33.2, "r²SCAN-D4": 28.1, "LC-ωPBE-D3(BJ)": 27.3, "CCSD(T)": 26.6, "ωB97M-V in C-PCM": 25.6}, {"member": "H₃O⁺ (hydrolysis)", "note": "Associative.", "PBE0-D3(BJ)": 39.7, "r²SCAN-D4": 37.2, "LC-ωPBE-D3(BJ)": 45.8, "ωB97M-V in C-PCM": 53.9}, {"member": "HF", "note": "Associative.", "ωB97M-V": 30.9, "PBE0-D3(BJ)": 33.4, "r²SCAN-D4": 24.8, "LC-ωPBE-D3(BJ)": 29.4, "CCSD(T)": 40.1, "ωB97M-V in C-PCM": 38.9}, {"member": "F⁻", "note": "Associative.", "ωB97M-V": 32.8, "PBE0-D3(BJ)": 35.0, "r²SCAN-D4": 33.7, "LC-ωPBE-D3(BJ)": 38.6, "CCSD(T)": 32.6, "ωB97M-V in C-PCM": 36.0}, {"member": "HF₂⁻", "note": "Associative.", "ωB97M-V": 33.1, "PBE0-D3(BJ)": 38.6, "r²SCAN-D4": 31.8, "LC-ωPBE-D3(BJ)": 34.9, "ωB97M-V in C-PCM": 35.7}, {"member": "HF with H₃O⁺", "note": "Associative. Its zero leaves out the coming together of HF and H₃O⁺ from a dilute bath, whose free energy is +21 kJ/mol by ωB97M-V at 1 mol/L, from three waters round each.", "ωB97M-V": 31.6, "PBE0-D3(BJ)": 37.3, "r²SCAN-D4": 29.7, "LC-ωPBE-D3(BJ)": 36.2, "ωB97M-V in C-PCM": 42.7}, {"member": "H₃PO₄", "note": "Associative. Its record lists a doubt.", "ωB97M-V": 19.7, "PBE0-D3(BJ)": 24.7, "r²SCAN-D4": 21.3, "LC-ωPBE-D3(BJ)": 26.0, "ωB97M-V in C-PCM": 27.3}, {"member": "water, helped by H₃PO₄", "note": "Associative.", "ωB97M-V": 31.7, "PBE0-D3(BJ)": 34.1, "r²SCAN-D4": 32.4, "LC-ωPBE-D3(BJ)": 35.0, "ωB97M-V in C-PCM": 43.9}]}, {"quantity": "the path's highest free energy above the separate reactants at 25 °C, in kJ/mol", "methods_and_checks": ["Each cluster is a free molecule, whose name gives the bond that breaks after a dash, or as atoms 1 and 2 of its SMILES, and one step's rate isn't a film's etch rate. The functionals' values are def2-TZVPD single points by PySCF 2.15.1, in SMD water unless another continuum is named, on B3LYP-D4's structures, which a learned potential proposed, and with B3LYP-D4's vibrations. Any CCSD(T) is Psi4 1.11's DLPNO, with MP2's correction to the basis limit and ωB97M-V's solvation. The separate reactants are the cluster alone, and the etchant with its waters, each at 1 mol/L but for water, which is pure. Every method's barrier is along the path whose top is the lowest found by ωB97M-V, though it may start from a minimum beside that path, and every method's highest free energy is on that same path, which needn't be the lowest by the other methods. These calculations missed their check against measurements. ωB97M-V's barriers are 13 kJ/mol (17%) off on average for molecules in water, and order 49 of 53 clearly different pairs rightly, but its differences are about as far off as the measured ones are large. Against films' etch rates it's 27 kJ/mol (30%) off for Si, Ge and their compounds, and 44 (54%) too low for metals' oxides. It orders only 24 of 35 clear pairs of films rightly, and wrongly makes nitride faster than silica in dilute HF, and Ge slower than Si in H₂O₂.", {"for": ["OH⁻", "H₃O⁺ (hydrolysis)", "water, helped by H₃PO₄"], "about": "Water's own path also runs in such a bath, so a barrier above water's doesn't mean that this etchant slows the step."}, {"for": ["H₃O⁺ (hydrolysis)"], "about": "H₃O⁺ has to stay beside the bond, and one of its own few waters attacks, so its barrier is probably higher than in a bath. "}, {"for": ["HF with H₃O⁺"], "about": "The etchant's parts start together, and the cost of bringing them together from a dilute bath is left out."}], "members": [{"member": "water", "ωB97M-V": 10.4, "PBE0-D3(BJ)": 9.2, "r²SCAN-D4": 5.6, "LC-ωPBE-D3(BJ)": 13.1, "CCSD(T)": 15.2, "ωB97M-V in C-PCM": 16.9}, {"member": "OH⁻", "ωB97M-V": -61.4, "PBE0-D3(BJ)": -56.6, "r²SCAN-D4": -62.3, "LC-ωPBE-D3(BJ)": -54.6, "CCSD(T)": -59.4, "ωB97M-V in C-PCM": -65.4}, {"member": "H₃O⁺ (hydrolysis)", "PBE0-D3(BJ)": 39.7, "r²SCAN-D4": 37.2, "LC-ωPBE-D3(BJ)": 45.8, "ωB97M-V in C-PCM": 53.9}, {"member": "HF", "ωB97M-V": 28.0, "PBE0-D3(BJ)": 21.6, "r²SCAN-D4": 12.7, "LC-ωPBE-D3(BJ)": 25.6, "CCSD(T)": 40.1, "ωB97M-V in C-PCM": 34.1}, {"member": "F⁻", "ωB97M-V": 0.6, "PBE0-D3(BJ)": -1.9, "r²SCAN-D4": -10.3, "LC-ωPBE-D3(BJ)": 5.3, "CCSD(T)": 7.0, "ωB97M-V in C-PCM": -8.5}, {"member": "HF₂⁻", "ωB97M-V": 14.3, "PBE0-D3(BJ)": 7.6, "r²SCAN-D4": -5.2, "LC-ωPBE-D3(BJ)": 17.2, "ωB97M-V in C-PCM": 9.6}, {"member": "HF with H₃O⁺", "ωB97M-V": 31.6, "PBE0-D3(BJ)": 33.6, "r²SCAN-D4": 28.5, "LC-ωPBE-D3(BJ)": 36.2, "ωB97M-V in C-PCM": 42.7}, {"member": "H₃PO₄", "ωB97M-V": 17.0, "PBE0-D3(BJ)": 9.9, "r²SCAN-D4": 5.7, "LC-ωPBE-D3(BJ)": 15.8, "ωB97M-V in C-PCM": 11.2}, {"member": "water, helped by H₃PO₄", "ωB97M-V": 21.8, "PBE0-D3(BJ)": 14.7, "r²SCAN-D4": 10.3, "LC-ωPBE-D3(BJ)": 20.1, "ωB97M-V in C-PCM": 29.9}]}, {"quantity": "the free energy of the whole reaction with the neutral reagent, between separate molecules with no explicit water at 25 °C, in kJ/mol", "methods_and_checks": ["Each cluster is a free molecule, whose name gives the bond that breaks after a dash, or as atoms 1 and 2 of its SMILES, and one step's rate isn't a film's etch rate. The functionals' values are def2-TZVPD single points by PySCF 2.15.1, in SMD water unless another continuum is named, on B3LYP-D4's structures, which a learned potential proposed, and with B3LYP-D4's vibrations. Any CCSD(T) is Psi4 1.11's DLPNO, with MP2's correction to the basis limit and ωB97M-V's solvation. The separate reactants are the cluster alone, and the etchant with its waters, each at 1 mol/L but for water, which is pure.", "Against eight measured equilibria, ωB97M-V's net reactions are 28 kJ/mol (109%) too favourable for the four in which HF replaces a borate's OH, and 6 (47%) off on average for the rest.", {"for": ["HF"], "about": "Against the NBS tables (Wagman et al., J. Phys. Chem. Ref. Data 11, Suppl. 2, 1982), ωB97M-V in SMD hydrates a lone HF 14 kJ/mol (43%) too weakly, and a water 4 kJ/mol (16%) too strongly, which by itself makes the side with HF too high."}], "members": [{"member": "water", "ωB97M-V": -17.3, "PBE0-D3(BJ)": -18.7, "r²SCAN-D4": -18.6, "LC-ωPBE-D3(BJ)": -18.0, "CCSD(T)": -16.2, "ωB97M-V in C-PCM": -17.5}, {"member": "HF", "ωB97M-V": -31.6, "PBE0-D3(BJ)": -31.7, "r²SCAN-D4": -34.8, "LC-ωPBE-D3(BJ)": -30.9, "CCSD(T)": -30.0, "ωB97M-V in C-PCM": -28.8}], "agreement": {"margin": 4.0, "all methods": {"on_each_member's_sign": {"agree": 2, "disagree": 0}, "on_each_pair's_order": {"agree": 1, "disagree": 0}}, "PBE0-D3(BJ) against ωB97M-V": {"on_each_member's_sign": {"agree": 2, "disagree": 0}, "on_each_pair's_order": {"agree": 1, "disagree": 0}, "mean_difference": -0.75, "mean_absolute_difference_as_percent_of_the_mean_size": 3.1, "mean_absolute_difference_in_changes_between_members_as_percent_of_their_mean_size": 9.1}, "r²SCAN-D4 against ωB97M-V": {"on_each_member's_sign": {"agree": 2, "disagree": 0}, "on_each_pair's_order": {"agree": 1, "disagree": 0}, "mean_difference": -2.25, "mean_absolute_difference_as_percent_of_the_mean_size": 9.2, "mean_absolute_difference_in_changes_between_members_as_percent_of_their_mean_size": 13.3}, "LC-ωPBE-D3(BJ) against ωB97M-V": {"on_each_member's_sign": {"agree": 2, "disagree": 0}, "on_each_pair's_order": {"agree": 1, "disagree": 0}, "mean_difference": 0.0, "mean_absolute_difference_as_percent_of_the_mean_size": 2.9, "mean_absolute_difference_in_changes_between_members_as_percent_of_their_mean_size": 9.8}, "CCSD(T) against ωB97M-V": {"on_each_member's_sign": {"agree": 2, "disagree": 0}, "on_each_pair's_order": {"agree": 1, "disagree": 0}, "mean_difference": 1.35, "mean_absolute_difference_as_percent_of_the_mean_size": 5.5, "mean_absolute_difference_in_changes_between_members_as_percent_of_their_mean_size": 3.5}, "ωB97M-V in C-PCM against ωB97M-V": {"on_each_member's_sign": {"agree": 2, "disagree": 0}, "on_each_pair's_order": {"agree": 1, "disagree": 0}, "mean_difference": 1.3, "mean_absolute_difference_as_percent_of_the_mean_size": 6.1, "mean_absolute_difference_in_changes_between_members_as_percent_of_their_mean_size": 21.0}}}]}